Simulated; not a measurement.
{"material": "amorphous Zr₀.₉La₀.₁O₁.₆₇N₀.₁₉ on GaN", "family": "amorphous insulators on GaN and silicon carbide", "design": {"channel": "GaN", "host": "Zr", "guest": "La", "share": 0.1, "nitrogen": 0.1}, "what": "one periodic stack of amorphous Zr₀.₉La₀.₁O₁.₆₇N₀.₁₉ and GaN(0001), with two interfaces", "formula": "Ga120La4Zr33H18N128O69", "method": "Quenched from the melt with the learned potential PET-MAD, and partly relaxed in r²SCAN with the channel's inner planes held. The barriers use this stack's line-up, HSE06 edges for the channel, and dielectric-dependent PBE0 edges for the vibrating glass. The channel is two mirrored halves, whose backs are capped with hydrogen and face each other across a gap.", "check_against_measurements": {"summary": "Barriers for holes were compared with 18 photoemission values from three groups, mostly of simple oxides on GaN. A change of insulator within one group's values was 0.63 eV off, against 1.03 eV for predicting no change, but among the metal oxides alone it was hardly better than predicting no change. Barriers for electrons failed the same check (1.6 eV off, no better than no change), and oxynitrides, the interface's own dipole and the other properties are unchecked.", "properties": {"barrier for holes": {"bar": "missed, with an error in a change of 0.63 eV, where 0.5 was allowed and predicting no change gives 1.03", "least_change_taken_as_resolved": "0.65 eV"}}, "failed": {"barrier for electrons": "an error in a change of 1.63 eV, against a bar of 0.50 and 1.60 for predicting no change"}}, "known_limit": "Against 12 measured cases on GaN and SiC, ten of this method's conduction edges were within about 0.8 eV, as often high as low. MgO's was about 3 eV too low, and that of an oxide of Al and Ti 1.5 eV too high. So a change in the barrier for electrons between insulators was no better than predicting none.", "caveats": ["By our own rule, a cell is partly crystallised if its cations' strongest Bragg peak is over half a perfect crystal's. Glassy ones have 0.15 to 0.4 of it, and some lie between.", "The hybrid's gaps of these glasses can miss those of real films by about 2 eV either way. Silica's is 9.9 eV against a measured 8.9 (Afanas'ev and Stesmans, 2000), and MgO's barriers on GaN are 2.3 eV for holes and 0.1 for electrons, against a measured 1.2 and 2.8 (Supardan and colleagues, 2019)."], "against_photoemission": "This very pair wasn't compared. In the check's ZrO₂ on GaN, the insulator's conduction edge over the channel's valence edge is 0.32 eV below one group's measured value, and the barrier for holes is 0.75 eV above one group's measured value. Nitrogen moves the valence edge, and this design may miss by another amount.", "quench_ps": 13.8, "partly_crystallised": false, "strongest_bragg_peak_of_the_cations": 0.306, "barriers_ev": {"electrons": 1.086, "holes": 0.663}, "r2scan_gap_at_one_k_point_ev": 2.212, "largest_force_left_ev_angstrom": 0.038, "structure_from_learned_potential": {"lattice_angstrom": [[9.567, 5.524, 0.0], [-9.567, 5.524, 0.0], [0.0, 0.0, 45.391]], "sites_fractional": [["Ga", 0.0056, 0.5022, 0.6195], ["Ga", 0.171, 0.8366, 0.6183], ["Ga", 0.9975, 0.9947, 0.6182], ["Ga", 0.1663, 0.3301, 0.6167], ["Ga", 0.3329, 0.663, 0.6167], ["Ga", 0.3337, 0.1697, 0.6182], ["Ga", 0.5008, 0.5031, 0.618], ["Ga", 0.6643, 0.8312, 0.6165], ["Ga", 0.5003, 0.9994, 0.6164], ["Ga", 0.6715, 0.3344, 0.6184], ["Ga", 0.8319, 0.6662, 0.6206], ["Ga", 0.8354, 0.1664, 0.619], ["N", 0.1666, 0.668, 0.6041], ["N", 0.3351, 0.0047, 0.6039], ["N", 0.166, 0.1629, 0.6039], ["N", 0.3334, 0.4953, 0.603], ["N", 0.4985, 0.8326, 0.6027], ["N", 0.5035, 0.3347, 0.6054], ["N", 0.6672, 0.6656, 0.6034], ["N", 0.8331, 0.9999, 0.6046], ["N", 0.669, 0.1677, 0.6046], ["N", 0.837, 0.5007, 0.6055], ["N", 0.0002, 0.83, 0.6046], ["N", 0.0006, 0.3339, 0.6043], ["Ga", 0.1662, 0.6667, 0.561], ["Ga", 0.3331, 0.0005, 0.5608], ["Ga", 0.1665, 0.1659, 0.5608], ["Ga", 0.3337, 0.4994, 0.5604], ["Ga", 0.4997, 0.833, 0.5603], ["Ga", 0.5006, 0.3336, 0.5613], ["Ga", 0.6671, 0.6663, 0.5608], ["Ga", 0.8336, 0.0003, 0.5611], ["Ga", 0.6674, 0.1671, 0.561], ["Ga", 0.8344, 0.5008, 0.5617], ["Ga", 0.9997, 0.8324, 0.5615], ["Ga", 0.9999, 0.3338, 0.5611], ["N", 0.0, 0.5, 0.5468], ["N", 0.1667, 0.8333, 0.5468], ["N", 0.0, 0.0, 0.5468], ["N", 0.1667, 0.3333, 0.5468], ["N", 0.3333, 0.6667, 0.5468], ["N", 0.3333, 0.1667, 0.5468], ["N", 0.5, 0.5, 0.5468], ["N", 0.6667, 0.8333, 0.5468], ["N", 0.5, 0.0, 0.5468], ["N", 0.6667, 0.3333, 0.5468], ["N", 0.8333, 0.6667, 0.5468], ["N", 0.8333, 0.1667, 0.5468], ["Ga", 0.0, 0.5, 0.5037], ["Ga", 0.1667, 0.8333, 0.5037], ["Ga", 0.0, 0.0, 0.5037], ["Ga", 0.1667, 0.3333, 0.5037], ["Ga", 0.3333, 0.6667, 0.5037], ["Ga", 0.3333, 0.1667, 0.5037], ["Ga", 0.5, 0.5, 0.5037], ["Ga", 0.6667, 0.8333, 0.5037], ["Ga", 0.5, 0.0, 0.5037], ["Ga", 0.6667, 0.3333, 0.5037], ["Ga", 0.8333, 0.6667, 0.5037], ["Ga", 0.8333, 0.1667, 0.5037], ["N", 0.1667, 0.6667, 0.4896], ["N", 0.3333, 1.0, 0.4896], ["N", 0.1667, 0.1667, 0.4896], ["N", 0.3333, 0.5, 0.4896], ["N", 0.5, 0.8333, 0.4896], ["N", 0.5, 0.3333, 0.4896], ["N", 0.6667, 0.6667, 0.4896], ["N", 0.8333, 1.0, 0.4896], ["N", 0.6667, 0.1667, 0.4896], ["N", 0.8333, 0.5, 0.4896], ["N", 0.0, 0.8333, 0.4896], ["N", 1.0, 0.3333, 0.4896], ["Ga", 0.1667, 0.6667, 0.4465], ["Ga", 0.3333, 1.0, 0.4465], ["Ga", 0.1667, 0.1667, 0.4465], ["Ga", 0.3333, 0.5, 0.4465], ["Ga", 0.5, 0.8333, 0.4465], ["Ga", 0.5, 0.3333, 0.4465], ["Ga", 0.6667, 0.6667, 0.4465], ["Ga", 0.8333, 1.0, 0.4465], ["Ga", 0.6667, 0.1667, 0.4465], ["Ga", 0.8333, 0.5, 0.4465], ["Ga", 0.0, 0.8333, 0.4465], ["Ga", 1.0, 0.3333, 0.4465], ["N", 0.0, 0.5, 0.4324], ["N", 0.1667, 0.8333, 0.4324], ["N", 0.0, 0.0, 0.4324], ["N", 0.1667, 0.3333, 0.4324], ["N", 0.3333, 0.6667, 0.4324], ["N", 0.3333, 0.1667, 0.4324], ["N", 0.5, 0.5, 0.4324], ["N", 0.6667, 0.8333, 0.4324], ["N", 0.5, 0.0, 0.4324], ["N", 0.6667, 0.3333, 0.4324], ["N", 0.8333, 0.6667, 0.4324], ["N", 0.8333, 0.1667, 0.4324], ["Ga", 0.0, 0.5, 0.3893], ["Ga", 0.1667, 0.8333, 0.3893], ["Ga", 0.0, 0.0, 0.3893], ["Ga", 0.1667, 0.3333, 0.3893], ["Ga", 0.3333, 0.6667, 0.3893], ["Ga", 0.3333, 0.1667, 0.3893], ["Ga", 0.5, 0.5, 0.3893], ["Ga", 0.6667, 0.8333, 0.3893], ["Ga", 0.5, 0.0, 0.3893], ["Ga", 0.6667, 0.3333, 0.3893], ["Ga", 0.8333, 0.6667, 0.3893], ["Ga", 0.8333, 0.1667, 0.3893], ["N", 0.1667, 0.6667, 0.3752], ["N", 0.3333, 1.0, 0.3752], ["N", 0.1667, 0.1667, 0.3752], ["N", 0.3333, 0.5, 0.3752], ["N", 0.5, 0.8333, 0.3752], ["N", 0.5, 0.3333, 0.3752], ["N", 0.6667, 0.6667, 0.3752], ["N", 0.8333, 1.0, 0.3752], ["N", 0.6667, 0.1667, 0.3752], ["N", 0.8333, 0.5, 0.3752], ["N", 0.0, 0.8333, 0.3752], ["N", 1.0, 0.3333, 0.3752], ["H", 0.3333, 1.0, 0.3527], ["H", 0.1667, 0.1667, 0.3527], ["H", 0.3333, 0.5, 0.3527], ["H", 0.5, 0.8333, 0.3527], ["H", 0.6667, 0.6667, 0.3527], ["H", 0.6667, 0.1667, 0.3527], ["H", 0.8333, 0.5, 0.3527], ["H", 0.0, 0.8333, 0.3527], ["H", 1.0, 0.3333, 0.3527], ["Ga", 0.0023, 0.4975, 0.9983], ["Ga", 0.1666, 0.8309, 0.0001], ["Ga", 0.9998, 0.9994, 0.9987], ["Ga", 0.1677, 0.332, 0.9995], ["Ga", 0.3304, 0.6645, 1.0], ["Ga", 0.3358, 0.1655, 0.9991], ["Ga", 0.4983, 0.4963, 0.0016], ["Ga", 0.667, 0.8337, 0.0018], ["Ga", 0.5033, 0.9982, 0.0016], ["Ga", 0.6653, 0.3325, 0.0011], ["Ga", 0.8375, 0.6688, 0.0004], ["Ga", 0.8357, 0.1678, 0.0001], ["N", 0.1646, 0.6648, 0.0141], ["N", 0.3334, 0.9981, 0.014], ["N", 0.1675, 0.1639, 0.0129], ["N", 0.3329, 0.4982, 0.0145], ["N", 0.4995, 0.8296, 0.0151], ["N", 0.4991, 0.3317, 0.0148], ["N", 0.668, 0.6653, 0.0136], ["N", 0.8343, 0.0, 0.014], ["N", 0.6697, 0.1681, 0.0141], ["N", 0.8351, 0.4998, 0.0137], ["N", 0.0023, 0.8354, 0.014], ["N", 0.0011, 0.3327, 0.0143], ["Ga", 0.1661, 0.6662, 0.057], ["Ga", 0.333, 0.9998, 0.057], ["Ga", 0.1669, 0.1663, 0.0565], ["Ga", 0.3328, 0.4997, 0.0573], ["Ga", 0.4995, 0.8325, 0.0577], ["Ga", 0.4996, 0.3327, 0.0576], ["Ga", 0.6671, 0.6663, 0.0573], ["Ga", 0.8342, 0.0005, 0.0572], ["Ga", 0.6675, 0.1671, 0.0573], ["Ga", 0.8344, 0.5001, 0.0568], ["Ga", 0.0007, 0.8341, 0.0571], ["Ga", 0.0004, 0.3337, 0.057], ["N", 0.0, 0.5, 0.0713], ["N", 0.1667, 0.8333, 0.0713], ["N", 0.0, 0.0, 0.0713], ["N", 0.1667, 0.3333, 0.0713], ["N", 0.3333, 0.6667, 0.0713], ["N", 0.3333, 0.1667, 0.0713], ["N", 0.5, 0.5, 0.0713], ["N", 0.6667, 0.8333, 0.0713], ["N", 0.5, 0.0, 0.0713], ["N", 0.6667, 0.3333, 0.0713], ["N", 0.8333, 0.6667, 0.0713], ["N", 0.8333, 0.1667, 0.0713], ["Ga", 0.0, 0.5, 0.1144], ["Ga", 0.1667, 0.8333, 0.1144], ["Ga", 0.0, 0.0, 0.1144], ["Ga", 0.1667, 0.3333, 0.1144], ["Ga", 0.3333, 0.6667, 0.1144], ["Ga", 0.3333, 0.1667, 0.1144], ["Ga", 0.5, 0.5, 0.1144], ["Ga", 0.6667, 0.8333, 0.1144], ["Ga", 0.5, 0.0, 0.1144], ["Ga", 0.6667, 0.3333, 0.1144], ["Ga", 0.8333, 0.6667, 0.1144], ["Ga", 0.8333, 0.1667, 0.1144], ["N", 0.1667, 0.6667, 0.1285], ["N", 0.3333, 1.0, 0.1285], ["N", 0.1667, 0.1667, 0.1285], ["N", 0.3333, 0.5, 0.1285], ["N", 0.5, 0.8333, 0.1285], ["N", 0.5, 0.3333, 0.1285], ["N", 0.6667, 0.6667, 0.1285], ["N", 0.8333, 1.0, 0.1285], ["N", 0.6667, 0.1667, 0.1285], ["N", 0.8333, 0.5, 0.1285], ["N", 0.0, 0.8333, 0.1285], ["N", 1.0, 0.3333, 0.1285], ["Ga", 0.1667, 0.6667, 0.1717], ["Ga", 0.3333, 1.0, 0.1717], ["Ga", 0.1667, 0.1667, 0.1717], ["Ga", 0.3333, 0.5, 0.1717], ["Ga", 0.5, 0.8333, 0.1717], ["Ga", 0.5, 0.3333, 0.1717], ["Ga", 0.6667, 0.6667, 0.1717], ["Ga", 0.8333, 1.0, 0.1717], ["Ga", 0.6667, 0.1667, 0.1717], ["Ga", 0.8333, 0.5, 0.1717], ["Ga", 0.0, 0.8333, 0.1717], ["Ga", 1.0, 0.3333, 0.1717], ["N", 0.0, 0.5, 0.1858], ["N", 0.1667, 0.8333, 0.1858], ["N", 0.0, 0.0, 0.1858], ["N", 0.1667, 0.3333, 0.1858], ["N", 0.3333, 0.6667, 0.1858], ["N", 0.3333, 0.1667, 0.1858], ["N", 0.5, 0.5, 0.1858], ["N", 0.6667, 0.8333, 0.1858], ["N", 0.5, 0.0, 0.1858], ["N", 0.6667, 0.3333, 0.1858], ["N", 0.8333, 0.6667, 0.1858], ["N", 0.8333, 0.1667, 0.1858], ["Ga", 0.0, 0.5, 0.2289], ["Ga", 0.1667, 0.8333, 0.2289], ["Ga", 0.0, 0.0, 0.2289], ["Ga", 0.1667, 0.3333, 0.2289], ["Ga", 0.3333, 0.6667, 0.2289], ["Ga", 0.3333, 0.1667, 0.2289], ["Ga", 0.5, 0.5, 0.2289], ["Ga", 0.6667, 0.8333, 0.2289], ["Ga", 0.5, 0.0, 0.2289], ["Ga", 0.6667, 0.3333, 0.2289], ["Ga", 0.8333, 0.6667, 0.2289], ["Ga", 0.8333, 0.1667, 0.2289], ["N", 0.1667, 0.6667, 0.243], ["N", 0.3333, 1.0, 0.243], ["N", 0.1667, 0.1667, 0.243], ["N", 0.3333, 0.5, 0.243], ["N", 0.5, 0.8333, 0.243], ["N", 0.5, 0.3333, 0.243], ["N", 0.6667, 0.6667, 0.243], ["N", 0.8333, 1.0, 0.243], ["N", 0.6667, 0.1667, 0.243], ["N", 0.8333, 0.5, 0.243], ["N", 0.0, 0.8333, 0.243], ["N", 1.0, 0.3333, 0.243], ["H", 0.3333, 1.0, 0.2654], ["H", 0.1667, 0.1667, 0.2654], ["H", 0.3333, 0.5, 0.2654], ["H", 0.5, 0.8333, 0.2654], ["H", 0.6667, 0.6667, 0.2654], ["H", 0.6667, 0.1667, 0.2654], ["H", 0.8333, 0.5, 0.2654], ["H", 0.0, 0.8333, 0.2654], ["H", 1.0, 0.3333, 0.2654], ["N", 0.0004, 0.4873, 0.9562], ["Zr", 0.156, 0.1401, 0.8181], ["Zr", 0.8459, 0.3264, 0.6843], ["O", 0.1521, 0.3213, 0.9595], ["Zr", 0.9055, 0.0535, 0.8634], ["O", 0.78, 0.1376, 0.8488], ["Zr", 0.0041, 0.8475, 0.9299], ["N", 0.6046, 0.8092, 0.7146], ["O", 0.3436, 0.1908, 0.6616], ["O", 0.3072, 0.642, 0.7141], ["O", 0.0354, 0.5599, 0.7842], ["O", 0.1077, 0.7458, 0.7388], ["O", 0.1888, 0.9879, 0.9102], ["La", 0.0097, 0.7585, 0.6915], ["Zr", 0.3042, 0.1276, 0.878], ["O", 0.8489, 0.6547, 0.8493], ["O", 0.6796, 0.3377, 0.6624], ["N", 0.6835, 0.5053, 0.9051], ["Zr", 0.8303, 0.5003, 0.9378], ["O", 0.5007, 0.5144, 0.784], ["O", 0.6928, 0.3398, 0.8543], ["Zr", 0.475, 0.6662, 0.8047], ["O", 0.9364, 0.927, 0.7659], ["Zr", 0.3666, 0.9932, 0.9369], ["O", 0.7741, 0.8529, 0.8501], ["N", 0.8162, 0.6681, 0.6617], ["O", 0.6983, 0.0235, 0.7585], ["O", 0.3277, 0.8319, 0.9107], ["O", 0.5093, 0.6438, 0.8986], ["Zr", 0.6555, 0.1693, 0.8806], ["O", 0.0147, 0.4936, 0.6621], ["O", 0.9186, 0.0466, 0.816], ["Zr", 0.8475, 0.8325, 0.8066], ["O", 0.4918, 0.1658, 0.9082], ["O", 0.9909, 0.6568, 0.9091], ["O", 0.2915, 0.5584, 0.825], ["O", 0.1741, 0.0093, 0.7076], ["Zr", 0.4967, 0.8617, 0.7459], ["O", 0.6284, 0.1789, 0.7989], ["La", 0.3053, 0.4552, 0.8691], ["O", 0.6625, 0.8306, 0.9597], ["O", 0.196, 0.8617, 0.6592], ["La", 0.5476, 0.3527, 0.8169], ["O", 0.6733, 0.7721, 0.7767], ["O", 0.1595, 0.1825, 0.7737], ["O", 0.6843, 0.0179, 0.9017], ["O", 0.16, 0.4888, 0.9061], ["O", 0.8241, 0.3402, 0.9042], ["O", 0.8362, 0.1832, 0.6599], ["Zr", 0.0783, 0.2705, 0.7484], ["O", 0.8118, 0.7472, 0.7215], ["Zr", 0.5248, 0.353, 0.6836], ["Zr", 0.6908, 0.6679, 0.8768], ["Zr", 0.8021, 0.9954, 0.9321], ["O", 0.3472, 0.3006, 0.9014], ["Zr", 0.021, 0.6814, 0.8145], ["O", 0.5542, 0.8969, 0.8123], ["O", 0.0339, 0.4309, 0.7179], ["N", 0.3273, 0.6596, 0.9586], ["O", 0.4886, 0.9884, 0.6571], ["O", 0.0992, 0.0561, 0.8609], ["O", 0.2138, 0.3288, 0.7128], ["O", 0.9726, 0.9732, 0.9577], ["Zr", 0.1214, 0.1439, 0.6859], ["O", 0.1568, 0.3112, 0.6576], ["O", 0.0511, 0.8952, 0.8114], ["O", 0.508, 0.9949, 0.9618], ["Zr", 0.3534, 0.0165, 0.6854], ["Zr", 0.1955, 0.4846, 0.684], ["O", 0.8486, 0.1598, 0.9588], ["Zr", 0.6688, 0.6816, 0.6845], ["Zr", 0.8682, 0.5029, 0.8713], ["Zr", 0.6693, 0.5827, 0.7575], ["O", 0.9644, 0.1505, 0.9049], ["O", 0.4299, 0.0017, 0.7662], ["Zr", 0.0799, 0.428, 0.8114], ["O", 0.4933, 0.496, 0.9594], ["N", 0.3252, 0.64, 0.6571], ["Zr", 0.8016, 0.9231, 0.7367], ["O", 0.5081, 0.5002, 0.6598], ["O", 0.0983, 0.2834, 0.838], ["O", 0.5936, 0.5024, 0.7145], ["O", 0.232, 0.8152, 0.8123], ["O", 0.4659, 0.1989, 0.715], ["N", 0.4107, 0.9153, 0.7124], ["O", 0.6368, 0.8124, 0.6567], ["Zr", 0.1663, 0.6035, 0.7475], ["O", 0.9605, 0.1004, 0.7169], ["O", 0.8254, 0.6439, 0.7894], ["Zr", 0.7558, 0.0971, 0.8029], ["Zr", 0.4674, 0.8096, 0.68], ["O", 0.6601, 0.3575, 0.9604], ["Zr", 0.1815, 0.6576, 0.9293], ["Zr", 0.5934, 0.1974, 0.7503], ["O", 0.0037, 0.9947, 0.6588], ["Zr", 0.5028, 0.3479, 0.9309], ["O", 0.8658, 0.6788, 0.9594], ["O", 0.8423, 0.85, 0.9059], ["O", 0.5489, 0.5847, 0.8422], ["Zr", 0.417, 0.9817, 0.8131], ["O", 0.1695, 0.835, 0.9579], ["O", 0.9308, 0.2576, 0.7843], ["La", 0.1821, 0.9688, 0.7605], ["O", 0.3686, 0.1725, 0.9589], ["O", 0.1832, 0.4469, 0.7706], ["N", 0.0161, 0.529, 0.8421], ["O", 0.3361, 0.274, 0.8439], ["Zr", 0.4932, 0.6652, 0.9413], ["O", 0.7433, 0.2538, 0.7217], ["O", 0.3266, 0.1117, 0.8033], ["Zr", 0.0204, 0.3257, 0.9331], ["O", 0.6275, 0.3799, 0.7655], ["O", 0.3646, 0.7061, 0.7719], ["O", 0.45, 0.0802, 0.8547]]}, "structure_after_r2scan": {"lattice_angstrom": [[9.567, 5.524, 0.0], [-9.567, 5.524, 0.0], [0.0, 0.0, 45.391]], "sites_fractional": [["Ga", 0.0043, 0.5021, 0.6196], ["Ga", 0.1699, 0.8365, 0.6183], ["Ga", 0.9976, 0.9958, 0.6181], ["Ga", 0.1657, 0.3306, 0.6171], ["Ga", 0.3321, 0.6629, 0.6172], ["Ga", 0.3336, 0.1702, 0.6182], ["Ga", 0.5001, 0.5028, 0.6181], ["Ga", 0.6635, 0.8316, 0.6166], ["Ga", 0.4993, 0.9996, 0.6164], ["Ga", 0.6708, 0.3345, 0.6184], ["Ga", 0.8308, 0.6667, 0.6207], ["Ga", 0.8346, 0.1663, 0.619], ["N", 0.166, 0.668, 0.6042], ["N", 0.3341, 0.0047, 0.6038], ["N", 0.1661, 0.1641, 0.6039], ["N", 0.3328, 0.4955, 0.6031], ["N", 0.4977, 0.8328, 0.6028], ["N", 0.5035, 0.335, 0.6051], ["N", 0.6662, 0.666, 0.6034], ["N", 0.8325, 0.0001, 0.6044], ["N", 0.6684, 0.1677, 0.6045], ["N", 0.8362, 0.501, 0.6054], ["N", 0.9996, 0.8307, 0.6045], ["N", 0.0, 0.3342, 0.6043], ["Ga", 0.1661, 0.6667, 0.5612], ["Ga", 0.333, 0.0006, 0.5609], ["Ga", 0.1666, 0.1662, 0.561], ["Ga", 0.3336, 0.4994, 0.5607], ["Ga", 0.4996, 0.833, 0.5604], ["Ga", 0.5006, 0.3337, 0.5614], ["Ga", 0.667, 0.6664, 0.561], ["Ga", 0.8334, 0.0003, 0.5612], ["Ga", 0.6673, 0.1671, 0.5612], ["Ga", 0.8343, 0.5009, 0.5618], ["Ga", 0.9996, 0.8324, 0.5615], ["Ga", 0.9999, 0.3339, 0.5613], ["N", 0.0, 0.5, 0.5468], ["N", 0.1667, 0.8333, 0.5468], ["N", 0.0, 0.0, 0.5468], ["N", 0.1667, 0.3333, 0.5468], ["N", 0.3333, 0.6667, 0.5468], ["N", 0.3333, 0.1667, 0.5468], ["N", 0.5, 0.5, 0.5468], ["N", 0.6667, 0.8333, 0.5468], ["N", 0.5, 0.0, 0.5468], ["N", 0.6667, 0.3333, 0.5468], ["N", 0.8333, 0.6667, 0.5468], ["N", 0.8333, 0.1667, 0.5468], ["Ga", 0.0, 0.5, 0.5037], ["Ga", 0.1667, 0.8333, 0.5037], ["Ga", 0.0, 0.0, 0.5037], ["Ga", 0.1667, 0.3333, 0.5037], ["Ga", 0.3333, 0.6667, 0.5037], ["Ga", 0.3333, 0.1667, 0.5037], ["Ga", 0.5, 0.5, 0.5037], ["Ga", 0.6667, 0.8333, 0.5037], ["Ga", 0.5, 0.0, 0.5037], ["Ga", 0.6667, 0.3333, 0.5037], ["Ga", 0.8333, 0.6667, 0.5037], ["Ga", 0.8333, 0.1667, 0.5037], ["N", 0.1667, 0.6667, 0.4896], ["N", 0.3333, 1.0, 0.4896], ["N", 0.1667, 0.1667, 0.4896], ["N", 0.3333, 0.5, 0.4896], ["N", 0.5, 0.8333, 0.4896], ["N", 0.5, 0.3333, 0.4896], ["N", 0.6667, 0.6667, 0.4896], ["N", 0.8333, 1.0, 0.4896], ["N", 0.6667, 0.1667, 0.4896], ["N", 0.8333, 0.5, 0.4896], ["N", 0.0, 0.8333, 0.4896], ["N", 1.0, 0.3333, 0.4896], ["Ga", 0.1667, 0.6667, 0.4465], ["Ga", 0.3333, 1.0, 0.4465], ["Ga", 0.1667, 0.1667, 0.4465], ["Ga", 0.3333, 0.5, 0.4465], ["Ga", 0.5, 0.8333, 0.4465], ["Ga", 0.5, 0.3333, 0.4465], ["Ga", 0.6667, 0.6667, 0.4465], ["Ga", 0.8333, 1.0, 0.4465], ["Ga", 0.6667, 0.1667, 0.4465], ["Ga", 0.8333, 0.5, 0.4465], ["Ga", 0.0, 0.8333, 0.4465], ["Ga", 1.0, 0.3333, 0.4465], ["N", 0.0, 0.5, 0.4324], ["N", 0.1667, 0.8333, 0.4324], ["N", 0.0, 0.0, 0.4324], ["N", 0.1667, 0.3333, 0.4324], ["N", 0.3333, 0.6667, 0.4324], ["N", 0.3333, 0.1667, 0.4324], ["N", 0.5, 0.5, 0.4324], ["N", 0.6667, 0.8333, 0.4324], ["N", 0.5, 0.0, 0.4324], ["N", 0.6667, 0.3333, 0.4324], ["N", 0.8333, 0.6667, 0.4324], ["N", 0.8333, 0.1667, 0.4324], ["Ga", 0.0, 0.5, 0.3893], ["Ga", 0.1667, 0.8333, 0.3893], ["Ga", 0.0, 0.0, 0.3893], ["Ga", 0.1667, 0.3333, 0.3893], ["Ga", 0.3333, 0.6667, 0.3893], ["Ga", 0.3333, 0.1667, 0.3893], ["Ga", 0.5, 0.5, 0.3893], ["Ga", 0.6667, 0.8333, 0.3893], ["Ga", 0.5, 0.0, 0.3893], ["Ga", 0.6667, 0.3333, 0.3893], ["Ga", 0.8333, 0.6667, 0.3893], ["Ga", 0.8333, 0.1667, 0.3893], ["N", 0.1667, 0.6667, 0.3752], ["N", 0.3333, 1.0, 0.3752], ["N", 0.1667, 0.1667, 0.3752], ["N", 0.3333, 0.5, 0.3752], ["N", 0.5, 0.8333, 0.3752], ["N", 0.5, 0.3333, 0.3752], ["N", 0.6667, 0.6667, 0.3752], ["N", 0.8333, 1.0, 0.3752], ["N", 0.6667, 0.1667, 0.3752], ["N", 0.8333, 0.5, 0.3752], ["N", 0.0, 0.8333, 0.3752], ["N", 1.0, 0.3333, 0.3752], ["H", 0.3333, 1.0, 0.3527], ["H", 0.1667, 0.1667, 0.3527], ["H", 0.3333, 0.5, 0.3527], ["H", 0.5, 0.8333, 0.3527], ["H", 0.6667, 0.6667, 0.3527], ["H", 0.6667, 0.1667, 0.3527], ["H", 0.8333, 0.5, 0.3527], ["H", 0.0, 0.8333, 0.3527], ["H", 1.0, 0.3333, 0.3527], ["Ga", 0.0011, 0.4984, 0.998], ["Ga", 0.1659, 0.8327, 1.0], ["Ga", 0.9988, 0.0006, 0.9986], ["Ga", 0.167, 0.3331, 0.9992], ["Ga", 0.3296, 0.666, 0.9995], ["Ga", 0.335, 0.1667, 0.999], ["Ga", 0.4973, 0.4974, 0.0016], ["Ga", 0.6663, 0.8352, 0.0018], ["Ga", 0.502, 0.9992, 0.0012], ["Ga", 0.6641, 0.3335, 0.0009], ["Ga", 0.8368, 0.67, 0.0006], ["Ga", 0.8352, 0.1688, 0.0], ["N", 0.1639, 0.6661, 0.0139], ["N", 0.3328, 0.9994, 0.014], ["N", 0.1669, 0.1652, 0.0129], ["N", 0.3321, 0.4995, 0.0144], ["N", 0.4988, 0.8312, 0.015], ["N", 0.4983, 0.3329, 0.0148], ["N", 0.6671, 0.6666, 0.0136], ["N", 0.8337, 0.0011, 0.0141], ["N", 0.6689, 0.1692, 0.0139], ["N", 0.8341, 0.5006, 0.0137], ["N", 0.0018, 0.8367, 0.0141], ["N", 0.0008, 0.3337, 0.0142], ["Ga", 0.166, 0.6664, 0.0568], ["Ga", 0.3329, 0.9999, 0.0569], ["Ga", 0.1668, 0.1665, 0.0564], ["Ga", 0.3325, 0.4998, 0.0571], ["Ga", 0.4992, 0.8326, 0.0575], ["Ga", 0.4995, 0.3329, 0.0575], ["Ga", 0.6669, 0.6665, 0.0572], ["Ga", 0.834, 0.0007, 0.0572], ["Ga", 0.6674, 0.1672, 0.0571], ["Ga", 0.8343, 0.5001, 0.0568], ["Ga", 0.0008, 0.8343, 0.057], ["Ga", 0.0004, 0.3339, 0.0568], ["N", 0.0, 0.5, 0.0713], ["N", 0.1667, 0.8333, 0.0713], ["N", 0.0, 0.0, 0.0713], ["N", 0.1667, 0.3333, 0.0713], ["N", 0.3333, 0.6667, 0.0713], ["N", 0.3333, 0.1667, 0.0713], ["N", 0.5, 0.5, 0.0713], ["N", 0.6667, 0.8333, 0.0713], ["N", 0.5, 0.0, 0.0713], ["N", 0.6667, 0.3333, 0.0713], ["N", 0.8333, 0.6667, 0.0713], ["N", 0.8333, 0.1667, 0.0713], ["Ga", 0.0, 0.5, 0.1144], ["Ga", 0.1667, 0.8333, 0.1144], ["Ga", 0.0, 0.0, 0.1144], ["Ga", 0.1667, 0.3333, 0.1144], ["Ga", 0.3333, 0.6667, 0.1144], ["Ga", 0.3333, 0.1667, 0.1144], ["Ga", 0.5, 0.5, 0.1144], ["Ga", 0.6667, 0.8333, 0.1144], ["Ga", 0.5, 0.0, 0.1144], ["Ga", 0.6667, 0.3333, 0.1144], ["Ga", 0.8333, 0.6667, 0.1144], ["Ga", 0.8333, 0.1667, 0.1144], ["N", 0.1667, 0.6667, 0.1285], ["N", 0.3333, 1.0, 0.1285], ["N", 0.1667, 0.1667, 0.1285], ["N", 0.3333, 0.5, 0.1285], ["N", 0.5, 0.8333, 0.1285], ["N", 0.5, 0.3333, 0.1285], ["N", 0.6667, 0.6667, 0.1285], ["N", 0.8333, 1.0, 0.1285], ["N", 0.6667, 0.1667, 0.1285], ["N", 0.8333, 0.5, 0.1285], ["N", 0.0, 0.8333, 0.1285], ["N", 1.0, 0.3333, 0.1285], ["Ga", 0.1667, 0.6667, 0.1717], ["Ga", 0.3333, 1.0, 0.1717], ["Ga", 0.1667, 0.1667, 0.1717], ["Ga", 0.3333, 0.5, 0.1717], ["Ga", 0.5, 0.8333, 0.1717], ["Ga", 0.5, 0.3333, 0.1717], ["Ga", 0.6667, 0.6667, 0.1717], ["Ga", 0.8333, 1.0, 0.1717], ["Ga", 0.6667, 0.1667, 0.1717], ["Ga", 0.8333, 0.5, 0.1717], ["Ga", 0.0, 0.8333, 0.1717], ["Ga", 1.0, 0.3333, 0.1717], ["N", 0.0, 0.5, 0.1858], ["N", 0.1667, 0.8333, 0.1858], ["N", 0.0, 0.0, 0.1858], ["N", 0.1667, 0.3333, 0.1858], ["N", 0.3333, 0.6667, 0.1858], ["N", 0.3333, 0.1667, 0.1858], ["N", 0.5, 0.5, 0.1858], ["N", 0.6667, 0.8333, 0.1858], ["N", 0.5, 0.0, 0.1858], ["N", 0.6667, 0.3333, 0.1858], ["N", 0.8333, 0.6667, 0.1858], ["N", 0.8333, 0.1667, 0.1858], ["Ga", 0.0, 0.5, 0.2289], ["Ga", 0.1667, 0.8333, 0.2289], ["Ga", 0.0, 0.0, 0.2289], ["Ga", 0.1667, 0.3333, 0.2289], ["Ga", 0.3333, 0.6667, 0.2289], ["Ga", 0.3333, 0.1667, 0.2289], ["Ga", 0.5, 0.5, 0.2289], ["Ga", 0.6667, 0.8333, 0.2289], ["Ga", 0.5, 0.0, 0.2289], ["Ga", 0.6667, 0.3333, 0.2289], ["Ga", 0.8333, 0.6667, 0.2289], ["Ga", 0.8333, 0.1667, 0.2289], ["N", 0.1667, 0.6667, 0.243], ["N", 0.3333, 1.0, 0.243], ["N", 0.1667, 0.1667, 0.243], ["N", 0.3333, 0.5, 0.243], ["N", 0.5, 0.8333, 0.243], ["N", 0.5, 0.3333, 0.243], ["N", 0.6667, 0.6667, 0.243], ["N", 0.8333, 1.0, 0.243], ["N", 0.6667, 0.1667, 0.243], ["N", 0.8333, 0.5, 0.243], ["N", 0.0, 0.8333, 0.243], ["N", 1.0, 0.3333, 0.243], ["H", 0.3333, 1.0, 0.2654], ["H", 0.1667, 0.1667, 0.2654], ["H", 0.3333, 0.5, 0.2654], ["H", 0.5, 0.8333, 0.2654], ["H", 0.6667, 0.6667, 0.2654], ["H", 0.6667, 0.1667, 0.2654], ["H", 0.8333, 0.5, 0.2654], ["H", 0.0, 0.8333, 0.2654], ["H", 1.0, 0.3333, 0.2654], ["N", 0.9977, 0.4892, 0.9559], ["Zr", 0.1516, 0.1373, 0.8176], ["Zr", 0.8439, 0.3249, 0.6843], ["O", 0.1522, 0.324, 0.9593], ["Zr", 0.9111, 0.0719, 0.862], ["O", 0.7697, 0.1384, 0.8483], ["Zr", 0.0006, 0.8505, 0.9302], ["N", 0.5966, 0.8068, 0.7148], ["O", 0.3459, 0.1918, 0.6609], ["O", 0.2996, 0.6441, 0.7146], ["O", 0.0286, 0.5604, 0.7849], ["O", 0.0996, 0.7441, 0.7387], ["O", 0.1845, 0.9906, 0.9101], ["La", 0.0055, 0.7583, 0.6916], ["Zr", 0.2995, 0.1307, 0.8779], ["O", 0.8411, 0.6559, 0.8497], ["O", 0.6786, 0.3365, 0.6617], ["N", 0.6803, 0.5099, 0.9056], ["Zr", 0.8267, 0.5031, 0.938], ["O", 0.4937, 0.5146, 0.7842], ["O", 0.6875, 0.3425, 0.8544], ["Zr", 0.4672, 0.6652, 0.805], ["O", 0.9289, 0.9242, 0.7654], ["Zr", 0.3623, 0.9957, 0.9365], ["O", 0.7806, 0.8644, 0.851], ["N", 0.8129, 0.6676, 0.6616], ["O", 0.6897, 0.0249, 0.7577], ["O", 0.3212, 0.8345, 0.91], ["O", 0.5047, 0.6467, 0.8987], ["Zr", 0.6494, 0.1714, 0.8806], ["O", 0.0111, 0.4936, 0.6619], ["O", 0.9105, 0.0479, 0.8144], ["Zr", 0.8404, 0.8348, 0.8069], ["O", 0.4856, 0.1685, 0.9079], ["O", 0.9879, 0.6599, 0.9095], ["O", 0.2807, 0.5508, 0.8248], ["O", 0.1686, 0.0098, 0.7072], ["Zr", 0.4876, 0.8598, 0.7463], ["O", 0.6186, 0.1785, 0.7986], ["La", 0.3042, 0.46, 0.8694], ["O", 0.6592, 0.8335, 0.9599], ["O", 0.1911, 0.8609, 0.659], ["La", 0.5431, 0.351, 0.8166], ["O", 0.6659, 0.7727, 0.7768], ["O", 0.149, 0.1801, 0.7736], ["O", 0.6755, 0.0217, 0.9028], ["O", 0.1557, 0.491, 0.906], ["O", 0.8191, 0.3426, 0.9041], ["O", 0.8348, 0.1817, 0.6597], ["Zr", 0.0685, 0.27, 0.7488], ["O", 0.8048, 0.7478, 0.721], ["Zr", 0.5251, 0.3525, 0.6837], ["Zr", 0.6899, 0.6784, 0.877], ["Zr", 0.7963, 0.9974, 0.9317], ["O", 0.343, 0.3038, 0.9013], ["Zr", 0.0127, 0.6821, 0.815], ["O", 0.5462, 0.8965, 0.8114], ["O", 0.0274, 0.4298, 0.7178], ["N", 0.3257, 0.6632, 0.9582], ["O", 0.4843, 0.9891, 0.6569], ["O", 0.0962, 0.058, 0.8606], ["O", 0.206, 0.3288, 0.7133], ["O", 0.9713, 0.9766, 0.9579], ["Zr", 0.1142, 0.1451, 0.6866], ["O", 0.155, 0.3138, 0.6579], ["O", 0.0446, 0.8987, 0.8112], ["O", 0.5038, 0.9979, 0.9615], ["Zr", 0.3485, 0.017, 0.6853], ["Zr", 0.1921, 0.4865, 0.6846], ["O", 0.8474, 0.1623, 0.9589], ["Zr", 0.665, 0.6808, 0.6844], ["Zr", 0.8614, 0.5047, 0.8719], ["Zr", 0.6612, 0.5815, 0.7577], ["O", 0.9579, 0.1535, 0.9047], ["O", 0.4204, 0.9989, 0.7662], ["Zr", 0.0703, 0.4266, 0.8121], ["O", 0.4899, 0.4976, 0.9596], ["N", 0.3228, 0.641, 0.6575], ["Zr", 0.7936, 0.9226, 0.737], ["O", 0.507, 0.4988, 0.6596], ["O", 0.08, 0.2762, 0.8395], ["O", 0.5896, 0.502, 0.7143], ["O", 0.2236, 0.8146, 0.8132], ["O", 0.4589, 0.1979, 0.7148], ["N", 0.4114, 0.9198, 0.712], ["O", 0.6347, 0.8132, 0.6566], ["Zr", 0.1583, 0.6024, 0.7481], ["O", 0.9523, 0.1004, 0.7169], ["O", 0.8175, 0.6446, 0.7895], ["Zr", 0.7469, 0.0972, 0.8027], ["Zr", 0.466, 0.8124, 0.6801], ["O", 0.657, 0.3595, 0.9603], ["Zr", 0.1783, 0.6604, 0.9289], ["Zr", 0.5855, 0.1948, 0.75], ["O", 0.004, 0.9991, 0.6583], ["Zr", 0.4991, 0.3506, 0.9308], ["O", 0.864, 0.6808, 0.9599], ["O", 0.8334, 0.8468, 0.9078], ["O", 0.5457, 0.5999, 0.842], ["Zr", 0.4084, 0.9801, 0.8133], ["O", 0.1678, 0.8379, 0.9579], ["O", 0.9205, 0.2587, 0.7842], ["La", 0.1741, 0.9675, 0.76], ["O", 0.3649, 0.1741, 0.9588], ["O", 0.1731, 0.4449, 0.7709], ["N", 0.0076, 0.5296, 0.8424], ["O", 0.3298, 0.2768, 0.8432], ["Zr", 0.4917, 0.667, 0.9414], ["O", 0.7352, 0.2583, 0.7209], ["O", 0.3183, 0.1093, 0.8029], ["Zr", 0.0184, 0.3281, 0.9333], ["O", 0.6189, 0.3784, 0.7651], ["O", 0.3529, 0.7049, 0.7724], ["O", 0.444, 0.0826, 0.8543]]}, "definitions": "The barrier for holes is the channel's valence edge less the insulator's, and that for electrons is the insulator's conduction edge less the channel's. By our own rule, the glass's valence edge passes over one filled level for every 20 anions, which in oxides usually puts it 0.2 to 0.7 eV under the highest, and with nitrogen can put it further. Its conduction edge passes over up to as many empty levels that are spread over fewer than ten atoms.", "run_times": ["r²SCAN and HSE06 on the channel's crystal (4 atoms): 11 s on 16 vCPUs (Intel Xeon).", "melt, quench and vibrations of the glass with PET-MAD, 6 runs (100 atoms): 1,982 to 2,131 s each on 4 vCPUs (AMD EPYC).", "r²SCAN relaxation of the glass in the DFT code, 6 runs (100 atoms): 198 to 574 s each on 16 vCPUs (AMD EPYC, Intel Xeon).", "levels of the glass in the DFT code, once with HSE06 and twice with dielectric-dependent PBE0, 6 runs (100 atoms): 245 to 696 s each on 16 vCPUs (AMD EPYC, Intel Xeon).", "melt and quench of the insulator on the channel with PET-MAD, 10 runs (282 atoms): 666 to 2,297 s each on 16 vCPUs (AMD EPYC, Intel Xeon).", "r²SCAN relaxation of the stack in the DFT code, 10 runs (372 atoms): 451 to 1,053 s each on 16 vCPUs (AMD EPYC, Intel Xeon)."]}